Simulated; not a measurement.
{"formula": "Ag2PbAuCl6", "space_group": "P-1", "property": "effective masses", "method": {"name": "r²SCAN+rVV10 without spin–orbit coupling or phonons, as the bare bands' conductivity masses, averaged over each edge's carriers at 300 K", "program": "The DFT code and BoltzTraP2 26.3.1"}, "notes": ["A carrier's mass is the harmonic mean over directions.", "The distance to the next band is the least at one k-point, among the states within 0.1 eV of the edge.", "Spin–orbit coupling on its heavy atoms can change the masses markedly.", "The moments are held in their order, which a real crystal may have lost at 300 K. Another order, even of nearly the same energy, can halve or double a heavy mass.", "The remaining notes are on the crystal's structure and ground state.", "Without a U, the gap in r²SCAN+rVV10 of a compound with moments on an open d shell can be several times too narrow.", "r²SCAN+rVV10 can choose the wrong magnetic order, or give one to a crystal that really has none."], "caution": "Some of these results are doubtful; see the notes after them.", "values": {"electron_mass_mₑ": 8.8, "electron_masses_by_direction_mₑ": {"at 17° from [10−1]": 5.1, "at 5° from b": 8.4, "at 23° from the normal to the ab plane": 40}, "electron_density_of_states_mass_mₑ": 9.1, "effective_density_of_conduction_states_at_300_K_per_cm3": 6.9e+20, "distance_to_the_next_conduction_band_of_its_spin_eV": 2.22, "hole_mass_mₑ": 6.1, "hole_masses_by_direction_mₑ": {"at 15° from [10−1]": 3.3, "at 11° from the normal to the ac plane": 7.8, "at 9° from [101]": 17}, "hole_density_of_states_mass_mₑ": 9.9, "effective_density_of_valence_states_at_300_K_per_cm3": 7.8e+20, "distance_to_the_next_valence_band_of_its_spin_eV": 0.17}, "structure": {"cell": {"a": 6.55, "b": 7.093, "c": 6.776, "alpha": 110.74, "beta": 115.49, "gamma": 90.6}, "sites": [["Ag", "2i", 0.1962, 0.551, 0.4106], ["Pb", "1a", 0, 0, 0], ["Au", "1e", 0.5, 0.5, 0], ["Cl", "2i", 0.0967, 0.2354, 0.4778], ["Cl", "2i", 0.2663, 0.7109, 0.1586], ["Cl", "2i", 0.4372, 0.2532, 0.1506]], "relaxed_in": "r²SCAN+rVV10", "starting_structure": "a calculated one from the Alexandria database"}, "ground_state": {"method": "r²SCAN+rVV10", "program": "dft", "energy_above_hull_meV_per_atom": 93, "magnetic_order": "antiferromagnetic"}, "notes_on_the_results": {"notes": ["The gap of these bands, 0.63 eV, is well under HSE06's, 1.53, so their edges may be other states than the real ones, or have other shapes.", "The magnetic cell is twice as large as the crystal's primitive cell. That folds the bands, so the next band can be the same one, brought from another wavevector."], "on_the_method": {"known_error": "We have no test on magnets or on bands as narrow as its electrons' and holes', whose masses depend strongly on the functional, and whose real carriers often hop as small polarons."}}, "run_times": {"this_property": ["r²SCAN+rVV10 single point with band energies, 6 runs (20 atoms, 90 k-points, spin-polarised): from 46 s (bands at 1 k-point) to 4.5 min (bands at 320 k-points) on 16 vCPUs (Intel Xeon), summing to 13 min.", "BoltzTraP2, band interpolation and Boltzmann transport (20 atoms, 8 bands, 534 irreducible k-points): 7 s on 4 vCPUs (AMD EPYC).", "Together these used 3.6 vCPU-hours."]}}